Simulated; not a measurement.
{"formula": "TaNb3V4O20", "space_group": "Pm", "property": "elastic stiffness", "method": {"name": "r²SCAN, from the stresses under small strains with the atoms relaxed, at 0 K", "program": "dft", "known_error": "In our tests of r²SCAN on semiconductors and insulators without moments, the bulk modulus was typically 6% from the measured one (167 crystals), and the shear modulus 4%, mostly too high (57)."}, "notes": ["The values leave out spin–orbit coupling.", "The remaining notes are on the crystal's structure and ground state.", "In our tests on thirteen oxides of pentavalent V, the gap in r²SCAN was from 13% narrower than the measured one to 30% wider, and more often wider."], "caution": "Some of these results are doubtful; see the notes after them.", "structure": {"cell": {"a": 6.979, "b": 5.555, "c": 11.901, "beta": 90.07}, "sites": [["Ta", "1a", -0.0009, 0, 0.0021], ["Nb", "1a", 0.1835, 0, 0.5017], ["Nb", "1b", 0.4964, 0.5, 0.384], ["Nb", "1b", 0.6854, 0.5, 0.8844], ["V", "1a", 0.3687, 0, 0.7888], ["V", "1a", 0.8095, 0, 0.2883], ["V", "1b", 0.3103, 0.5, 0.0967], ["V", "1b", 0.869, 0.5, 0.5969], ["O", "1a", 0.0158, 0, 0.3663], ["O", "1a", 0.1601, 0, 0.8655], ["O", "1a", 0.3123, 0, 0.6467], ["O", "1a", 0.8681, 0, 0.1472], ["O", "1b", 0.3666, 0.5, 0.2377], ["O", "1b", 0.5166, 0.5, 0.0204], ["O", "1b", 0.6618, 0.5, 0.5191], ["O", "1b", 0.8104, 0.5, 0.7382], ["O", "2c", 0.1817, 0.2502, 0.0658], ["O", "2c", 0.339, 0.2501, 0.4422], ["O", "2c", 0.4958, 0.2486, 0.8198], ["O", "2c", 0.6811, 0.2489, 0.3185], ["O", "2c", 0.839, 0.2501, 0.943], ["O", "2c", 0.997, 0.2513, 0.5667]], "relaxed_in": "r²SCAN", "starting_structure": "a calculated one from the Materials Project"}, "values": {"bulk_modulus_GPa": null, "shear_modulus_GPa": null, "young_modulus_GPa": null, "poisson_ratio": null, "elastically_stable": null, "elastic_constants_GPa": null, "density_g_per_cm3": 3.54}, "ground_state": {"method": "r²SCAN", "program": "dft", "energy_above_hull_meV_per_atom": 0, "magnetic_order": "none"}, "notes_on_the_results": {"notes": ["A strain of about 1% moves atoms by up to 0.23 Å, too far for the stresses to be taken as linear in it, so there are no reliable elastic constants. The crystal is very soft along that motion, or unstable. Atoms of the site O10, counting that element's sites in the structure's order, move furthest, one of them roughly along [1−20], under the strain ε₂ = −1%, ε₄ = +1.5% (x along a and y in the plane of a and b).", "A linear fit to the stresses all the same gives, in GPa, C₁₁ = 154, C₁₂ = 65.3, C₁₃ = 91.6, C₂₂ = 129, C₂₃ = 61.6, C₃₃ = 187, C₄₄ = 34.4, C₅₅ = 37.9, C₆₆ = 61.5, C₁₅ = 1.3, C₂₅ = 2.0, C₃₅ = 0.3, C₄₆ = 0.2 (atoms relaxed under strains of about 1%, x along a and y in the plane of a and b). Hill's mean of those gives a bulk modulus of 98.7 GPa and a shear modulus of 42.4 GPa. These numbers may be far off, and don't count as results."]}, "run_times": {"this_property": ["r²SCAN relaxation in a fixed cell for the elastic constants, 2 runs (28 atoms, 48 k-points): 51 s (7 steps) and 2.8 min (20 steps) on 16 vCPUs (Intel Xeon).", "r²SCAN relaxation in a fixed cell for the elastic constants, 2 runs (28 atoms, 48 k-points): 5 s (8 steps) and 10 s (19 steps) on one H100 GPU.", "r²SCAN relaxation in a fixed cell for the elastic constants, 4 runs (28 atoms, 48 k-points): from 3.2 min (10 steps) to 11 min (17 steps) on 4 vCPUs, summing to 27 min.", "Together these used 2.8 vCPU-hours and 15 s of an H100."]}}